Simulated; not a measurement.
{"formula": "Ag3GeBr2F6", "space_group": "C2/m", "property": "orbital make-up of the electronic states", "method": {"name": "r²SCAN, with Löwdin's projections of the states", "program": "our DFT code", "known_error": "In our tests on 61 crystals, our DFT code and VASP agreed within 0.05 eV on a centre and 1 point on a share nine times in ten, but another choice of orbitals often changes a share by 10 to 60% of itself, and typically moves a centre by 0.1 eV, or by 0.3 for an early metal's d and 0.7 for a metal's p."}, "notes": ["Our DFT code projects the states on free atoms' orbitals, made orthogonal by Löwdin's method, and our own script averages over energy, so counts and shares are approximate.", "A shell's centre is the mean energy of the middle 80% of its filled states, over all its element's atoms, and its marks are the means around their 10% and 90% points. Its count includes its share of the bonds, so a formally empty shell has one too.", "What a shell has below the lowest energy that is counted, as in the 2s bands of N, O and F, is left out, so its count can be short.", "Energies are from the Fermi level, and states are counted down to −12 eV, or −17 for Ge 4s. A shell may have gaps between its marks, so its centre is a mean and needn't be a level. Weight in a distant band can pull a mark far out, and the centre too.", "Densities of states are of both spins, and are converged to about 5%, except beside narrow peaks and in dips. Those at the Fermi level are averaged over about 0.1 eV, so beside a steep edge they take in its tail.", "The rest of the states lies in shells that aren't named, such as most elements' outer s, or in no orbital, as between the atoms. Most metals' empty p shells aren't projected on, so their neighbours' counts and shares take in part of that weight.", "These states are calculated without spin–orbit coupling, which would split Br 4p.", "The remaining notes are on the crystal's structure and ground state.", "Without a U, r²SCAN can turn an insulating oxide or halide with moments into a metal.", "r²SCAN can give a metal moments that are too large, or that the real one lacks, and can choose the wrong order."], "caution": "The crystal's structure or ground state is in some doubt; see the notes after the results.", "structure": {"cell": {"a": 12.985, "b": 6.335, "c": 4.896, "beta": 88.8}, "sites": [["Ag", "2a", 0, 0, 0], ["Ag", "4f", 0.25, 0.25, 0.5], ["Ge", "2d", 0, 0.5, 0.5], ["Br", "4i", 0.1927, 0, 0.1152], ["F", "4i", 0.3854, 0, 0.7113], ["F", "8j", 0.0582, 0.295, 0.7058]], "relaxed_in": "r²SCAN", "starting_structure": "a calculated one from the Alexandria database"}, "values": {"filled_shells": {"Ag 4d": {"electrons_per_atom": 9.8, "centre_eV": -2.26, "lower_mark_eV": -4.0, "upper_mark_eV": -1.0}, "Ge 4s": {"electrons_per_atom": 0.5, "centre_eV": -8.6, "lower_mark_eV": -8.6, "upper_mark_eV": -8.2}, "Ge 4p": {"electrons_per_atom": 0.7, "centre_eV": -5.83, "lower_mark_eV": -6.1, "upper_mark_eV": -3.8}, "Br 4p": {"electrons_per_atom": 5.3, "centre_eV": -2.51, "lower_mark_eV": -4.7, "upper_mark_eV": -0.4}, "F 2p": {"electrons_per_atom": 5.6, "centre_eV": -3.89, "lower_mark_eV": -6.2, "upper_mark_eV": -2.2}}, "states_at_the_fermi_level_per_eV_per_atom": 0.42, "mean_states_per_eV_per_atom_in_ranges_from_the_fermi_level": {"−1.5 to 0 eV": 0.61, "−0.3 to 0 eV": 0.46, "0 to 0.3 eV": 0.27, "0 to 1.5 eV": 0.055}, "shares_at_the_fermi_level_percent": {"Ag 4d": 44, "Br 4p": 42, "F 2p": 8, "the rest": 6}, "states_at_the_fermi_level_per_eV_per_atom_of_its_element": {"Ag 4d": 0.75, "Ge 4s": 0.002, "Ge 4p": 0.008, "Br 4p": 1.06, "F 2p": 0.066}}, "ground_state": {"method": "r²SCAN", "program": "our DFT code", "energy_above_hull_meV_per_atom": 5, "magnetic_order": "ferromagnetic", "kind_of_order_is_decided_in_this_method": false}, "notes_on_the_results": {"notes": ["Within 1.5 eV of the Fermi level the density of states, per eV and atom and averaged over about 0.1 eV, is highest (1.57) at the lower end of that range. Within 1.5 eV of the Fermi level it is lowest (0.000) at the upper end of that range.", "The remaining notes are on the crystal's structure and ground state.", "The magnetic order is undecided, since the lowest states are too close to rank with confidence.", "The ground state's Fermi level lies about 0.4 eV below a gap of about 2.3 eV, with 1 hole between them for every 12 atoms."]}, "run_times": {"this_property": ["Our DFT code, r²SCAN single point with density of states (12 atoms, 252 k-points, 2,016-point k-mesh for the density of states, spin-polarised): 2.4 min on 16 vCPUs (Intel Xeon)."]}}